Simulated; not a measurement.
{"material": "amorphous Y₀.₆Zr₀.₄O₁.₇ on Si", "family": "amorphous insulators on silicon, germanium and other cubic channels", "design": {"channel": "Si", "host": "Y", "guest": "Zr", "share": 0.4, "nitrogen": 0}, "what": "one periodic stack of amorphous Y₀.₆Zr₀.₄O₁.₇ and Si(001), with two interfaces", "formula": "Y24Zr16O84Si88", "method": "A stack is periodic, with two abrupt interfaces on Si(001), and has no native oxide, interlayer, hydrogen or fixed charge. The insulator has just enough extra anions to take the electrons of the faces' cut bonds. The insulator was melted and quenched between the faces by the learned potential PET-MAD, with every mass set to 25 u, under restraints that keep the channel whole, its back bonds free of anions, the anions apart and the film unpolarised. Then r²SCAN relaxed it for up to about eight steps at one k-point, with the channel's inner planes held, and lined up the two sides by the potentials at their atoms. The insulator's edges are medians over 6 cells of the glass alone, which PET-MAD quenched and r²SCAN relaxed. They are from PBE0 with 1/ε∞ of exact exchange, in one snapshot of PET-MAD's zero-point and 300 K vibrations. The channel's edges are HSE06's at r²SCAN's lattice, with the valence edge raised as spin–orbit coupling raises r²SCAN's. The code is our DFT code, but for the channel's lattice and spin–orbit shift and the glass's ε∞, which are VASP's.", "check_against_measurements": {"summary": "This method failed its check, against internal photoemission from one group on 12 channels and photoemission from seven groups on silicon. Between channels, a change in the insulator's conduction edge over the channel's valence edge was 0.68 eV off (root mean square), where 0.5 was allowed and predicting no change gives 0.70. A change of insulator was 0.69 eV off for electrons, against 0.64, and 0.87 for holes, against 0.92. Without silica, both were about twice as far off as predicting no change. Against internal photoemission, the conduction edges of insulators other than silica lay 0.5 eV too low on silicon, on average, and 0.5 eV too high on germanium. Barriers for holes were 0.7 eV too high on average, and Al₂O₃'s and HfO₂'s on silicon 0.9 to 2.3 eV too high. Nine of the alloy channels weren't compared, SiGe among them. The channel's gap, which the barrier for electrons subtracts, is unchecked, as are the density, the permittivity and the bonds.", "properties": {}}, "caveats": ["The potential feels no long-range field, and it sets where the ions near the interface end up, and so the interface's dipole. Melting eight pairs again in r²SCAN moved their mean barriers by up to 0.7 eV, and the standard errors leave that out.", "A stack has a gap if r²SCAN gives it over 0.3 eV at its one k-point. The others are averaged in, and the mean is unsound if they are the majority.", "By our own rule, a cell is partly crystallised if its cations' strongest Bragg peak is over half a perfect crystal's. Glassy ones have 0.15 to 0.4 of it, and some lie between.", "The hybrid's gaps of these glasses can miss those of real films by about 2 eV either way. Silica's is 9.9 eV against a measured 8.9 (Afanas'ev and Stesmans, 2000)."], "against_photoemission": "This very pair wasn't compared. In the check's Y₂O₃ on Si, the insulator's conduction edge over the channel's valence edge is 0.13 eV below the median of 2 series of measurements (whose values span 0.4 eV), and the barrier for holes is 0.14 eV below the median of 2 series of measurements (whose values span 0.8 eV). This design may miss by another amount.", "this_stack": {"electron_barrier_ev": 2.454, "hole_barrier_ev": 2.258, "r2scan_gap_at_one_k_point_ev": 0.258}, "mean_of_all_stacks": {"electron_barrier_ev": 1.809, "hole_barrier_ev": 2.905, "percent_with_a_gap": 90.0}, "partly_crystallised": false, "strongest_bragg_peak_of_the_cations": 0.35, "mean_atom_of_the_channel_faces": {"bonds_to_insulator_anions": 1.938, "bonds_to_insulator_cations": 0.0, "bonds_along_the_face": 0.0, "share_with_under_four_bonds": 0.062}, "largest_force_left_ev_angstrom": 0.081, "quench_ps": 13.8, "structure_from_learned_potential": {"lattice_angstrom": [[10.88, 0.0, 0.0], [0.0, 10.88, 0.0], [0.0, 0.0, 30.451]], "sites_fractional": [["Si", 0.9837, 0.9704, 0.455], ["Si", 0.2603, 0.25, 0.4376], ["Si", 0.9859, 0.4691, 0.4488], ["Si", 0.2747, 0.7795, 0.4441], ["Si", 0.4887, 0.9852, 0.4503], ["Si", 0.7738, 0.2663, 0.4475], ["Si", 0.4705, 0.4723, 0.4489], ["Si", 0.7651, 0.7632, 0.4478], ["Si", 0.1197, 0.3696, 0.3988], ["Si", 0.3832, 0.1138, 0.3992], ["Si", 0.1225, 0.8776, 0.4024], ["Si", 0.378, 0.626, 0.4033], ["Si", 0.6259, 0.3744, 0.4048], ["Si", 0.8815, 0.119, 0.4058], ["Si", 0.6253, 0.8739, 0.403], ["Si", 0.8801, 0.6216, 0.405], ["Si", 0.9959, 0.2434, 0.3567], ["Si", 0.2468, 0.999, 0.3565], ["Si", 0.0006, 0.7475, 0.3583], ["Si", 0.2486, 0.5023, 0.3579], ["Si", 0.5035, 0.2502, 0.3576], ["Si", 0.7504, 0.0017, 0.3591], ["Si", 0.5025, 0.7485, 0.3577], ["Si", 0.7496, 0.5017, 0.3592], ["Si", 0.125, 0.125, 0.3126], ["Si", 0.375, 0.375, 0.3126], ["Si", 0.125, 0.625, 0.3126], ["Si", 0.375, 0.875, 0.3126], ["Si", 0.625, 0.125, 0.3126], ["Si", 0.875, 0.375, 0.3126], ["Si", 0.625, 0.625, 0.3126], ["Si", 0.875, 0.875, 0.3126], ["Si", 0.0, 0.0, 0.268], ["Si", 0.25, 0.25, 0.268], ["Si", 0.0, 0.5, 0.268], ["Si", 0.25, 0.75, 0.268], ["Si", 0.5, 0.0, 0.268], ["Si", 0.75, 0.25, 0.268], ["Si", 0.5, 0.5, 0.268], ["Si", 0.75, 0.75, 0.268], ["Si", 0.125, 0.375, 0.2233], ["Si", 0.375, 0.125, 0.2233], ["Si", 0.125, 0.875, 0.2233], ["Si", 0.375, 0.625, 0.2233], ["Si", 0.625, 0.375, 0.2233], ["Si", 0.875, 0.125, 0.2233], ["Si", 0.625, 0.875, 0.2233], ["Si", 0.875, 0.625, 0.2233], ["Si", 0.0, 0.25, 0.1786], ["Si", 0.25, 0.0, 0.1786], ["Si", 0.0, 0.75, 0.1786], ["Si", 0.25, 0.5, 0.1786], ["Si", 0.5, 0.25, 0.1786], ["Si", 0.75, 0.0, 0.1786], ["Si", 0.5, 0.75, 0.1786], ["Si", 0.75, 0.5, 0.1786], ["Si", 0.125, 0.125, 0.134], ["Si", 0.375, 0.375, 0.134], ["Si", 0.125, 0.625, 0.134], ["Si", 0.375, 0.875, 0.134], ["Si", 0.625, 0.125, 0.134], ["Si", 0.875, 0.375, 0.134], ["Si", 0.625, 0.625, 0.134], ["Si", 0.875, 0.875, 0.134], ["Si", 0.9993, 0.0028, 0.0866], ["Si", 0.2507, 0.2498, 0.0892], ["Si", 0.0004, 0.5001, 0.0913], ["Si", 0.2491, 0.7536, 0.0882], ["Si", 0.5065, 0.9925, 0.0884], ["Si", 0.7486, 0.2532, 0.0888], ["Si", 0.498, 0.5029, 0.0868], ["Si", 0.7466, 0.7536, 0.0875], ["Si", 0.1244, 0.3782, 0.0462], ["Si", 0.3818, 0.1237, 0.0474], ["Si", 0.1292, 0.8809, 0.041], ["Si", 0.3732, 0.6317, 0.0414], ["Si", 0.6262, 0.3783, 0.0422], ["Si", 0.8759, 0.1355, 0.0421], ["Si", 0.6249, 0.8697, 0.0367], ["Si", 0.8771, 0.6254, 0.0474], ["Si", 0.9846, 0.2833, 0.9978], ["Si", 0.2825, 0.9884, 0.9993], ["Si", 0.0164, 0.7305, 0.0022], ["Si", 0.2231, 0.5243, 0.001], ["Si", 0.5135, 0.2334, 0.0005], ["Si", 0.7308, 0.0316, 0.9983], ["Si", 0.4731, 0.7625, 0.988], ["Si", 0.7736, 0.4881, 0.9999], ["Zr", 0.1184, 0.6633, 0.5394], ["O", 0.6322, 0.2728, 0.6935], ["O", 0.4888, 0.7018, 0.939], ["O", 0.7847, 0.3407, 0.7651], ["Zr", 0.6086, 0.1206, 0.5342], ["O", 0.4192, 0.6517, 0.6165], ["O", 0.2967, 0.4279, 0.7904], ["O", 0.9495, 0.0631, 0.7782], ["O", 0.179, 0.8611, 0.7527], ["O", 0.2171, 0.8099, 0.9113], ["O", 0.4621, 0.9856, 0.8909], ["Y", 0.2028, 0.0259, 0.5518], ["O", 0.8748, 0.1427, 0.6644], ["O", 0.8875, 0.7233, 0.8733], ["Zr", 0.256, 0.97, 0.8931], ["O", 0.6106, 0.6596, 0.8535], ["Y", 0.5374, 0.8712, 0.6088], ["O", 0.8681, 0.8702, 0.4664], ["Y", 0.804, 0.8141, 0.5459], ["O", 0.2036, 0.7221, 0.4849], ["O", 0.1379, 0.8349, 0.5658], ["O", 0.6788, 0.7065, 0.5932], ["O", 0.5916, 0.4225, 0.8039], ["Y", 0.2804, 0.6255, 0.8985], ["O", 0.6468, 0.9934, 0.6446], ["Y", 0.0862, 0.1267, 0.828], ["O", 0.6495, 0.6277, 0.7596], ["O", 0.0446, 0.0057, 0.5005], ["O", 0.933, 0.3625, 0.6753], ["O", 0.4465, 0.2759, 0.9563], ["Y", 0.8918, 0.4564, 0.5505], ["O", 0.4183, 0.7299, 0.7489], ["Y", 0.5574, 0.5453, 0.567], ["O", 0.9039, 0.5381, 0.6197], ["Zr", 0.7447, 0.3305, 0.8299], ["Y", 0.3128, 0.3426, 0.526], ["O", 0.3752, 0.8825, 0.461], ["O", 0.7989, 0.8228, 0.7812], ["O", 0.5944, 0.2989, 0.8776], ["Y", 0.4589, 0.5792, 0.7973], ["O", 0.489, 0.4964, 0.5006], ["O", 0.0619, 0.0083, 0.8839], ["O", 0.2387, 0.2144, 0.5797], ["Y", 0.6326, 0.1049, 0.903], ["O", 0.3725, 0.7536, 0.8379], ["O", 0.6082, 0.1962, 0.5946], ["Zr", 0.3708, 0.7082, 0.6843], ["O", 0.1081, 0.5446, 0.8765], ["O", 0.7335, 0.5478, 0.9535], ["O", 0.2506, 0.0641, 0.9542], ["Y", 0.5937, 0.5081, 0.9005], ["O", 0.7705, 0.1564, 0.8496], ["Y", 0.249, 0.2726, 0.9361], ["O", 0.6201, 0.1328, 0.9822], ["O", 0.3809, 0.8821, 0.984], ["Zr", 0.0736, 0.8252, 0.6308], ["O", 0.9252, 0.2898, 0.585], ["Zr", 0.7924, 0.6606, 0.6467], ["Zr", 0.5453, 0.8333, 0.8615], ["Y", 0.2069, 0.0089, 0.6963], ["O", 0.5511, 0.8898, 0.7983], ["O", 0.3591, 0.3656, 0.4508], ["O", 0.7801, 0.006, 0.9489], ["O", 0.4129, 0.4948, 0.8682], ["Zr", 0.4185, 0.1924, 0.6066], ["O", 0.241, 0.5205, 0.5488], ["Y", 0.2838, 0.3663, 0.7179], ["O", 0.4195, 0.3948, 0.5925], ["O", 0.7071, 0.7093, 0.4922], ["O", 0.6804, 0.0083, 0.7313], ["O", 0.9464, 0.7642, 0.957], ["Y", 0.0581, 0.2169, 0.6305], ["O", 0.1419, 0.1942, 0.7083], ["Y", 0.9031, 0.8976, 0.9049], ["O", 0.7052, 0.5159, 0.6744], ["Zr", 0.8122, 0.9737, 0.6682], ["O", 0.4466, 0.1956, 0.5308], ["O", 0.3937, 0.9845, 0.7301], ["O", 0.011, 0.927, 0.6873], ["O", 0.4802, 0.207, 0.7711], ["O", 0.8032, 0.4753, 0.8652], ["O", 0.2525, 0.8293, 0.6614], ["Y", 0.4161, 0.3059, 0.8325], ["O", 0.213, 0.2044, 0.4847], ["Y", 0.9609, 0.256, 0.7368], ["O", 0.0569, 0.2502, 0.954], ["O", 0.2576, 0.0017, 0.8258], ["Y", 0.0974, 0.4806, 0.805], ["O", 0.0462, 0.5002, 0.4955], ["O", 0.8706, 0.3751, 0.465], ["O", 0.171, 0.3868, 0.6412], ["Y", 0.7622, 0.3151, 0.6339], ["O", 0.0937, 0.4365, 0.7319], ["Zr", 0.0454, 0.5082, 0.6708], ["O", 0.2737, 0.4759, 0.954], ["O", 0.0099, 0.3044, 0.8092], ["Y", 0.7647, 0.0095, 0.7988], ["Y", 0.9806, 0.7971, 0.7433], ["O", 0.13, 0.6365, 0.6113], ["O", 0.8841, 0.3917, 0.9835], ["Y", 0.7972, 0.6463, 0.8157], ["Zr", 0.5278, 0.1253, 0.7176], ["O", 0.7077, 0.4336, 0.5731], ["O", 0.9877, 0.6853, 0.6806], ["O", 0.1232, 0.0206, 0.6199], ["O", 0.39, 0.1881, 0.6731], ["O", 0.8805, 0.8495, 0.6163], ["Zr", 0.3371, 0.8815, 0.7835], ["O", 0.7204, 0.2007, 0.4908], ["O", 0.2584, 0.2201, 0.8693], ["O", 0.708, 0.9272, 0.8694], ["O", 0.5432, 0.7808, 0.6774], ["O", 0.9374, 0.6651, 0.5423], ["Zr", 0.6259, 0.8019, 0.7381], ["Zr", 0.6374, 0.4317, 0.7299], ["O", 0.9738, 0.6264, 0.7829], ["O", 0.4626, 0.4734, 0.7256], ["O", 0.111, 0.6194, 0.984], ["O", 0.2617, 0.5592, 0.6828], ["Zr", 0.2837, 0.5185, 0.6133], ["Y", 0.9382, 0.5769, 0.9133], ["O", 0.3964, 0.011, 0.59], ["O", 0.781, 0.794, 0.6973], ["O", 0.6476, 0.9456, 0.5498]]}, "structure_after_r2scan": {"lattice_angstrom": [[10.88, 0.0, 0.0], [0.0, 10.88, 0.0], [0.0, 0.0, 30.451]], "sites_fractional": [["Si", 0.984, 0.9679, 0.4562], ["Si", 0.2601, 0.25, 0.4373], ["Si", 0.9842, 0.4655, 0.4502], ["Si", 0.2727, 0.7781, 0.4477], ["Si", 0.4875, 0.9839, 0.4549], ["Si", 0.7703, 0.2639, 0.4491], ["Si", 0.4687, 0.4697, 0.4509], ["Si", 0.7633, 0.7653, 0.4485], ["Si", 0.1187, 0.371, 0.3984], ["Si", 0.3861, 0.1095, 0.4], ["Si", 0.1233, 0.8758, 0.4031], ["Si", 0.3768, 0.6256, 0.4047], ["Si", 0.6242, 0.3732, 0.4052], ["Si", 0.8804, 0.1173, 0.4066], ["Si", 0.6221, 0.8765, 0.4032], ["Si", 0.8787, 0.6205, 0.4055], ["Si", 0.9947, 0.2426, 0.3574], ["Si", 0.2469, 0.9991, 0.3574], ["Si", 0.0002, 0.747, 0.3591], ["Si", 0.249, 0.5032, 0.3586], ["Si", 0.5021, 0.2488, 0.3583], ["Si", 0.7496, 0.0007, 0.3596], ["Si", 0.5014, 0.7486, 0.3587], ["Si", 0.7488, 0.5005, 0.3597], ["Si", 0.125, 0.125, 0.3126], ["Si", 0.375, 0.375, 0.3126], ["Si", 0.125, 0.625, 0.3126], ["Si", 0.375, 0.875, 0.3126], ["Si", 0.625, 0.125, 0.3126], ["Si", 0.875, 0.375, 0.3126], ["Si", 0.625, 0.625, 0.3126], ["Si", 0.875, 0.875, 0.3126], ["Si", 0.0, 0.0, 0.268], ["Si", 0.25, 0.25, 0.268], ["Si", 0.0, 0.5, 0.268], ["Si", 0.25, 0.75, 0.268], ["Si", 0.5, 0.0, 0.268], ["Si", 0.75, 0.25, 0.268], ["Si", 0.5, 0.5, 0.268], ["Si", 0.75, 0.75, 0.268], ["Si", 0.125, 0.375, 0.2233], ["Si", 0.375, 0.125, 0.2233], ["Si", 0.125, 0.875, 0.2233], ["Si", 0.375, 0.625, 0.2233], ["Si", 0.625, 0.375, 0.2233], ["Si", 0.875, 0.125, 0.2233], ["Si", 0.625, 0.875, 0.2233], ["Si", 0.875, 0.625, 0.2233], ["Si", 0.0, 0.25, 0.1786], ["Si", 0.25, 0.0, 0.1786], ["Si", 0.0, 0.75, 0.1786], ["Si", 0.25, 0.5, 0.1786], ["Si", 0.5, 0.25, 0.1786], ["Si", 0.75, 0.0, 0.1786], ["Si", 0.5, 0.75, 0.1786], ["Si", 0.75, 0.5, 0.1786], ["Si", 0.125, 0.125, 0.134], ["Si", 0.375, 0.375, 0.134], ["Si", 0.125, 0.625, 0.134], ["Si", 0.375, 0.875, 0.134], ["Si", 0.625, 0.125, 0.134], ["Si", 0.875, 0.375, 0.134], ["Si", 0.625, 0.625, 0.134], ["Si", 0.875, 0.875, 0.134], ["Si", 0.9988, 0.0028, 0.0871], ["Si", 0.2501, 0.2505, 0.0901], ["Si", 0.999, 0.501, 0.0915], ["Si", 0.2493, 0.7537, 0.088], ["Si", 0.5052, 0.9934, 0.0888], ["Si", 0.7494, 0.252, 0.0893], ["Si", 0.4977, 0.5035, 0.0872], ["Si", 0.746, 0.7536, 0.088], ["Si", 0.125, 0.3785, 0.0473], ["Si", 0.3791, 0.1249, 0.0483], ["Si", 0.1259, 0.8803, 0.0412], ["Si", 0.3755, 0.6328, 0.0409], ["Si", 0.6246, 0.3758, 0.0436], ["Si", 0.8769, 0.1354, 0.0423], ["Si", 0.6243, 0.8708, 0.0376], ["Si", 0.8731, 0.6243, 0.0476], ["Si", 0.9859, 0.285, 0.9991], ["Si", 0.2786, 0.9907, 0.0008], ["Si", 0.014, 0.7276, 0.003], ["Si", 0.2237, 0.5241, 0.0025], ["Si", 0.5125, 0.232, 0.0016], ["Si", 0.7302, 0.0309, 0.9999], ["Si", 0.4737, 0.7696, 0.9886], ["Si", 0.7697, 0.4845, 0.0011], ["Zr", 0.1108, 0.6529, 0.5416], ["O", 0.6232, 0.2616, 0.6935], ["O", 0.4931, 0.7191, 0.9384], ["O", 0.7747, 0.3216, 0.7654], ["Zr", 0.6023, 0.1125, 0.5345], ["O", 0.4115, 0.6371, 0.6197], ["O", 0.2881, 0.4131, 0.7925], ["O", 0.9402, 0.0473, 0.7802], ["O", 0.1732, 0.8477, 0.7553], ["O", 0.2214, 0.8069, 0.9145], ["O", 0.4551, 0.9784, 0.8919], ["Y", 0.1971, 0.0106, 0.5559], ["O", 0.8686, 0.1295, 0.6672], ["O", 0.8782, 0.7121, 0.8748], ["Zr", 0.2512, 0.9688, 0.8946], ["O", 0.6022, 0.6443, 0.8553], ["Y", 0.5333, 0.8647, 0.6113], ["O", 0.8683, 0.869, 0.4665], ["Y", 0.7977, 0.8036, 0.5488], ["O", 0.2019, 0.7214, 0.4886], ["O", 0.1199, 0.8249, 0.5686], ["O", 0.6703, 0.6969, 0.5952], ["O", 0.5885, 0.4104, 0.8064], ["Y", 0.2727, 0.6197, 0.8982], ["O", 0.6333, 0.9898, 0.6498], ["Y", 0.0756, 0.1138, 0.8286], ["O", 0.6417, 0.6144, 0.7612], ["O", 0.0459, 0.0005, 0.5017], ["O", 0.927, 0.3483, 0.6767], ["O", 0.4464, 0.2783, 0.9577], ["Y", 0.8825, 0.4449, 0.5527], ["O", 0.4115, 0.7164, 0.7508], ["Y", 0.5478, 0.5345, 0.5702], ["O", 0.8952, 0.5253, 0.6219], ["Zr", 0.7463, 0.3143, 0.8306], ["Y", 0.3015, 0.3318, 0.5277], ["O", 0.3741, 0.8801, 0.4647], ["O", 0.7919, 0.8094, 0.7834], ["O", 0.5916, 0.2823, 0.8775], ["Y", 0.4522, 0.5658, 0.7995], ["O", 0.4887, 0.494, 0.5023], ["O", 0.0551, 0.9978, 0.8848], ["O", 0.23, 0.202, 0.5806], ["Y", 0.6282, 0.0922, 0.9042], ["O", 0.3656, 0.7382, 0.8399], ["O", 0.6006, 0.1859, 0.5954], ["Zr", 0.3627, 0.6969, 0.6863], ["O", 0.1013, 0.5356, 0.8781], ["O", 0.7237, 0.5368, 0.9541], ["O", 0.246, 0.0656, 0.9557], ["Y", 0.5906, 0.4848, 0.8995], ["O", 0.769, 0.141, 0.8516], ["Y", 0.2487, 0.2738, 0.9356], ["O", 0.6182, 0.1301, 0.9838], ["O", 0.3806, 0.8879, 0.9868], ["Zr", 0.063, 0.8134, 0.6341], ["O", 0.9181, 0.2784, 0.5868], ["Zr", 0.7842, 0.649, 0.6491], ["Zr", 0.5359, 0.8167, 0.8669], ["Y", 0.2006, 0.9966, 0.6987], ["O", 0.5445, 0.8734, 0.8014], ["O", 0.3583, 0.3633, 0.4521], ["O", 0.7786, 0.0006, 0.9507], ["O", 0.4056, 0.479, 0.8705], ["Zr", 0.4123, 0.1826, 0.6073], ["O", 0.2385, 0.5138, 0.5505], ["Y", 0.2746, 0.3533, 0.7198], ["O", 0.4102, 0.3826, 0.5946], ["O", 0.7035, 0.7111, 0.4922], ["O", 0.6746, 0.9948, 0.7336], ["O", 0.9431, 0.7567, 0.9576], ["Y", 0.0503, 0.2053, 0.6321], ["O", 0.137, 0.1811, 0.7131], ["Y", 0.8954, 0.888, 0.9056], ["O", 0.6987, 0.5041, 0.6769], ["Zr", 0.8021, 0.9625, 0.6719], ["O", 0.4394, 0.1884, 0.532], ["O", 0.3889, 0.9709, 0.732], ["O", 0.0015, 0.915, 0.6901], ["O", 0.4742, 0.1964, 0.7698], ["O", 0.7989, 0.4611, 0.8666], ["O", 0.2411, 0.8155, 0.6637], ["Y", 0.4114, 0.2898, 0.8319], ["O", 0.2043, 0.205, 0.4829], ["Y", 0.9524, 0.2416, 0.7378], ["O", 0.0577, 0.2535, 0.955], ["O", 0.2512, 0.9908, 0.8271], ["Y", 0.088, 0.4663, 0.8068], ["O", 0.0456, 0.4941, 0.4968], ["O", 0.8683, 0.3725, 0.4655], ["O", 0.1642, 0.3734, 0.644], ["Y", 0.7548, 0.3049, 0.6359], ["O", 0.0842, 0.4238, 0.7341], ["Zr", 0.0371, 0.4962, 0.6726], ["O", 0.2721, 0.4759, 0.9553], ["O", 0.9922, 0.2928, 0.8121], ["Y", 0.7536, 0.9943, 0.8009], ["Y", 0.9737, 0.7852, 0.7462], ["O", 0.1206, 0.6232, 0.6129], ["O", 0.8842, 0.3926, 0.985], ["Y", 0.7876, 0.6331, 0.8171], ["Zr", 0.5226, 0.1112, 0.7163], ["O", 0.6998, 0.4239, 0.5758], ["O", 0.9782, 0.673, 0.6827], ["O", 0.1178, 0.0087, 0.6238], ["O", 0.3816, 0.1712, 0.6731], ["O", 0.8694, 0.8391, 0.6193], ["Zr", 0.3327, 0.8697, 0.7857], ["O", 0.7166, 0.2014, 0.4929], ["O", 0.2546, 0.2068, 0.8706], ["O", 0.6978, 0.9129, 0.8725], ["O", 0.5343, 0.7721, 0.6794], ["O", 0.9287, 0.6522, 0.5443], ["Zr", 0.6154, 0.7891, 0.7407], ["Zr", 0.6278, 0.418, 0.732], ["O", 0.9659, 0.6133, 0.7856], ["O", 0.4536, 0.4599, 0.7282], ["O", 0.1107, 0.6179, 0.9868], ["O", 0.2525, 0.5481, 0.6848], ["Zr", 0.2747, 0.5066, 0.6157], ["Y", 0.9301, 0.5663, 0.9144], ["O", 0.3901, 0.9994, 0.5903], ["O", 0.7717, 0.7812, 0.6995], ["O", 0.6475, 0.9414, 0.5537]]}, "definitions": "The barrier for holes is the channel's valence edge less the insulator's, and that for electrons is the insulator's conduction edge less the channel's. By our own rule, the glass's valence edge passes over one filled level for every 20 anions, which in oxides usually puts it 0.2 to 0.7 eV under the highest, and with nitrogen can put it further. Its conduction edge passes over up to as many empty levels that are spread over fewer than ten atoms.", "run_times": ["r²SCAN and HSE06 on the channel's crystal in our DFT code (8 atoms): 26 s on 16 vCPUs (Intel Xeon).", "melt, quench and vibrations of the glass with PET-MAD, 6 runs (100 atoms): 1,414 to 1,990 s each on 4 vCPUs (AMD EPYC).", "r²SCAN relaxation of the glass in our DFT code, 6 runs (100 atoms): 198 to 527 s each on 16 vCPUs (AMD EPYC, Intel Xeon).", "levels of the glass in our DFT code, once with HSE06 and twice with dielectric-dependent PBE0, 6 runs (100 atoms): 188 to 588 s each on 16 vCPUs (AMD EPYC, Intel Xeon).", "melt and quench of the insulator on the channel with PET-MAD, 10 runs (212 atoms): 784 to 1,228 s each on 16 vCPUs (AMD EPYC, Intel Xeon).", "r²SCAN relaxation of the stack in our DFT code, 10 runs (212 atoms): 115 to 446 s each on 16 vCPUs (AMD EPYC, Intel Xeon)."]}